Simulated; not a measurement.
{"formula": "KYHgSe3", "space_group": "Cmcm", "property": "relaxed structure and formation energy", "method": {"name": "r²SCAN+rVV10", "program": "dft"}, "notes": ["A learned potential took the relaxation's first steps, and DFT finished it. No distortion of lower symmetry was looked for, except any that an order of spins or orbitals brings, so the crystal may be unstable against one.", "The values with spin–orbit coupling rest on a further run, with no atom moved. All the others leave it out.", "The hull is built from a list of measured and predicted phases of these elements, in the same method. Most of those were relaxed by a learned potential and then loosely by DFT, which in a few left the potential's cell as it was.", "In our tests the cohesive energies of 22 transition metals missed by 0.4 eV per atom on average, and a compound carries its elements' errors in proportion.", "A label such as Se1 counts that element's sites, in the structure's order.", "Our list of phases has no other structure of this formula, so none was compared.", "The gap in r²SCAN+rVV10 is typically 20 to 30% too narrow, by our tests.", "With spin–orbit coupling a gap in r²SCAN+rVV10 is usually too narrow, so it needn't be nearer the real one than the gap without."], "structure": {"cell": {"a": 4.201, "b": 14.551, "c": 11.001}, "sites": [["K", "4c", 0, 0.2518, 0.25], ["Y", "4a", 0, 0, 0], ["Hg", "4c", 0, 0.5457, 0.25], ["Se", "4c", 0, 0.9272, 0.25], ["Se", "8f", 0, 0.367, 0.5449]], "relaxed_in": "r²SCAN+rVV10", "before_relaxation": {"source": "a calculated one from the Open Quantum Materials Database", "space_group": "Cmcm", "cell": {"a": 4.252, "b": 15.065, "c": 11.141}, "sites": [["K", "4c", 0, 0.2505, 0.25], ["Y", "4a", 0, 0, 0], ["Hg", "4c", 0, 0.5422, 0.25], ["Se", "4c", 0, 0.9266, 0.25], ["Se", "8f", 0, 0.3713, 0.5452]]}}, "values": {"formation_energy_eV_per_atom": -1.416, "energy_above_hull_meV_per_atom": 41, "cohesive_energy_eV_per_atom": 3.77, "band_gap_eV": 1.7, "gap_is_direct": true, "least_direct_gap_eV": 1.7, "density_g_per_cm3": 5.59, "volume_Å3_per_atom": 28.02, "magnetic_order": "none", "formation_energy_with_spin_orbit_eV_per_atom": -1.425, "band_gap_with_spin_orbit_eV": 1.6, "least_direct_gap_with_spin_orbit_eV": 1.6, "dimensions_of_bonding": 3, "is_polar": false, "nearest_neighbours_Å": {"Hg–Se": 2.59, "Y–Se": 2.9, "K–Se": 3.3}, "neighbours": {"K": "8 Se (2 at 3.30, 4 at 3.53 and 2 at 3.65 Å) and 2 Hg at 3.66 Å", "Y": "6 Se (4 at 2.90 and 2 at 2.95 Å) [YSe₆ octahedron, angles 85 to 95°]", "Hg": "4 Se (2 at 2.59 and 2 at 2.72 Å) [HgSe₄ tetrahedron, angles 101 to 121°]", "Se1": "2 Hg at 2.72 Å, 2 Y at 2.95 Å and 2 K at 3.30 Å", "Se2": "1 Hg at 2.59 Å, 2 Y at 2.90 Å and 3 K (2 at 3.53 and 1 at 3.65 Å)"}, "shortest_distances_of_other_pairs_Å": {"Y–Hg": 3.52}, "lowest_mixture_of_other_formulas": [{"formula": "KYSe2", "space_group": "R-3m", "share_of_atoms": 0.667, "formation_energy_eV_per_atom": -2.06, "structure_is_by_analogy": true}, {"formula": "HgSe", "space_group": "P3_221", "share_of_atoms": 0.333, "formation_energy_eV_per_atom": -0.254, "structure_is_from": "the Materials Project"}], "energy_above_that_mixture_meV_per_atom": 41}, "notes_on_the_results": {"notes": ["Through its 6 Se, Y shares edges with 2 Y and 4 Hg, and corners with 2 Y (Y–Se–Y 138°). Through its 4 Se, Hg shares edges with 4 Y, and corners with 2 Hg (Hg–Se–Hg 101°). That count leaves out K.", "The formation energy is relative to bcc K, hcp Y (ferromagnetic in r²SCAN+rVV10, unlike the real metal; the moments lower that metal by about 40 meV per Y atom), solid Hg and trigonal Se.", "The HgSe in the mixture lies 24 meV per atom below its usual form, which is in space group F-43m (COD 9000047).", "No moments survive from a start with parallel spins.", "The band gap is direct, at Γ."], "on_the_method": {"known_error": "On compounds with a large volume per atom in our tests, it missed measured formation enthalpies by 0.06 eV per atom and volumes by 1.7% on average. Its competing phases and elements may have used any of our builds. Put on one zero, their energies agreed within 0.13 meV per atom in nine of ten, but about one magnetic run in fifty ended in another state."}}, "run_times": {"relaxation_and_ground_state": ["The learned potential PET-MAD, first guess at the structure, which DFT may not use (12 atoms): 17 s on 4 vCPUs (AMD EPYC).", "r²SCAN+rVV10 single point, 3 runs (12 atoms): from 16 s (24 k-points) to 27 s (108 k-points) on 4 vCPUs (Intel Xeon), summing to 69 s.", "r²SCAN+rVV10 relaxation (12 atoms, 24 k-points, 7 steps): 53 s on 4 vCPUs (Intel Xeon).", "r²SCAN+rVV10 single point with band energies (12 atoms, 24 k-points, bands at 52 k-points): 10 s on 16 vCPUs (Intel Xeon).", "r²SCAN+rVV10 single point with band energies (12 atoms, 24 k-points, bands at 4 k-points): 19 s on 4 vCPUs (Intel Xeon).", "r²SCAN+rVV10+SOC single point with band energies, 2 runs (12 atoms, 24 k-points): 14 s (bands at 8 k-points) and 17 s (with a search for the band edges over many further k-points) on 16 vCPUs (Intel Xeon).", "Together these used 21 vCPU-minutes."]}}